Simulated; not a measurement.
{"formula": "Hf2Al6Ge", "space_group": "C2/m", "property": "optical response and colour of a metal", "method": {"name": "r²SCAN", "program": "dft", "known_error": "In our tests on 21 metals, its reflectance near 633 nm missed the measured one by 4 percentage points in the median, but by 19 to 28 in copper, TiN and AuAl₂, and in an earlier test by 38 in VN."}, "notes": ["The spectrum is that of independent particles, without local fields or spin–orbit coupling. The free electrons' damping isn't calculated, but taken as 0.1 eV. The transitions between bands are smeared by 0.1 eV, and their lifetimes, which would smooth peaks and dips, are left out.", "A reflectance is a flat surface's at normal incidence, and the colour is that of its mirror reflection in daylight. They and ε are means over polarisations. The film is free-standing and has that mean ε, and the sunlight is AM1.5G. The sphere is far smaller than the wavelength, and a value for a range is a mean over photon energy.", "The lowest plasmon is taken as the first energy at which ε₁ rises through zero with an ε₂ under 2, or under 5 if that zero is sharp. The strongest peak of energy loss can lie far higher. Over 8 eV ε₁ often grazes zero, so the plasmon can be many eV wide, and another zero could have counted. Its energy hasn't been tested against measurement."], "structure": {"cell": {"a": 13.181, "b": 3.936, "c": 6.409, "beta": 111.39}, "sites": [["Hf", "4i", 0.4476, 0, 0.699], ["Al", "4i", 0.1065, 0, 0.6575], ["Al", "4i", 0.2256, 0, 0.3501], ["Al", "4i", 0.3228, 0, 0.9964], ["Ge", "2a", 0, 0, 0]], "relaxed_in": "r²SCAN", "starting_structure": "a calculated one from the Alexandria database"}, "values": {"unscreened_plasma_energy_of_free_electrons_eV": 4.62, "least_unscreened_plasma_energy_over_polarisations_eV": 3.77, "polarisation_of_plasmon_and_onset": "in the direction in which the crystal conducts best", "lowest_plasmon_eV": 16.93, "interband_onset_eV": null, "reflectance_percent": {"450 nm": 64, "550 nm": 62, "633 nm": 63, "650 nm": 63}, "permittivity_at_633_nm": {"ε1": -2.4, "ε2": 32}, "interband_ε2": {"0.5 eV": 73, "0.75 eV": 57, "1 eV": 55, "1.25 eV": 51, "1.5 eV": 39, "2 eV": 31, "3 eV": 21, "5 eV": 8.4}, "plasmonic_quality_−ε1/ε2_at_633_nm": 0.08, "colour_CIELAB": {"L*": 83, "a*": 0, "b*": -1, "C*": 1}, "sunlight_absorbed_by_an_opaque_piece_percent": 34, "daylight_through_a_10_nm_film_percent": 13, "width_of_hyperbolic_range_eV": 0.0, "absorption_of_a_small_sphere_in_water_um2_per_um3": {"400 to 700 nm": 9.4, "700 to 1350 nm": 3.3}, "mean_interband_ε2_from_800_to_2500_nm": 53}, "ground_state": {"method": "r²SCAN", "program": "dft", "energy_above_hull_meV_per_atom": 114, "magnetic_order": "none"}, "notes_on_the_results": {"notes": ["The free electrons' plasma energy is 4.62 eV (5.1 at 34° from a, 4.9 along b and 3.8 at 55° from c). The plasmon is given for light polarised in the direction in which the crystal conducts best. With the transitions between bands, the lowest plasmon lies at 16.93 eV, where that polarisation's ε₁ rises through zero and ε₂, with the free electrons' part, is 0.20.", "For light polarised in the direction in which the crystal conducts best, the ε₂ of the transitions between bands is already over 1 at 0.3 eV, the lowest energy that is looked at, so no onset is given. A clear window, in which it stays under 1 just above the plasmon, is looked for only where the plasmon lies under 5 eV.", "At 633 nm, by axis, ε is −8.3 + 31i along c, −3.4 + 32i perpendicular to the bc plane and 4.4 + 32i along b. Depending on the polarisation, the reflectance runs from 59 to 65%, a contrast of 6 points.", "The absorption of a small sphere of it in water has no strong, clear peak between 0.5 and 5 eV, but rises to 50 μm² per μm³ by 5 eV. The sphere's plasmon needs ε₁ near −3.5 and a small ε₂.", "From 0.47 eV to 2.31 eV, ε₁ is negative for one polarisation and positive for another. But to count as hyperbolic it has to be larger in size than ε₂ in both, and no such range is 0.05 eV wide. Within that stretch it comes nearest at 0.71 eV, where ε is −19 + 51i along b and 21 + 60i at 55° from a."]}, "run_times": {"this_property": ["r²SCAN single point with independent-particle optics (9 atoms, 432 k-points, 100 bands, k·p interpolation between the k-points): 3.1 min on 4 vCPUs (Intel Xeon)."]}}